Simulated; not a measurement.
{"formula": "BaCo2(PO4)2", "space_group": "P-3", "property": "effective masses", "method": {"name": "r²SCAN+U without spin–orbit coupling or phonons, as the bare bands' conductivity masses, averaged over each edge's carriers at 300 K", "program": "The DFT code and BoltzTraP2 26.3.1"}, "notes": ["A carrier's mass is the harmonic mean over directions.", "The distance to the next band is the least at one k-point, among the states within 0.1 eV of the edge.", "The moments are held in their order, which a real crystal may have lost at 300 K. Another order, even of nearly the same energy, can halve or double a heavy mass.", "Values are capped at 50 mₑ. A heavier mass is only rough, and the interpolation's noise can make it far too light.", "These masses can depend strongly on the U, and with the same U two codes differed by a quarter in one of our tests. Real carriers in such a crystal may hop as small polarons, which are left out.", "The remaining notes are on the crystal's structure and ground state.", "A real form can lie above another if it is made at high pressure or temperature. DFT can also misrank two forms, as r²SCAN puts rutile above anatase, and hcp Co above bcc.", "In our tests on oxides, the gap in r²SCAN with a U missed measured ones by 0.5 eV on average, and was about as often too wide as too narrow.", "r²SCAN+U can choose the wrong magnetic order, or give one to a crystal that really has none."], "caution": "Some of these results are doubtful; see the notes after them.", "values": {"electron_mass_mₑ": 8.7, "electron_masses_by_direction_mₑ": {"in the ab plane": 6.0, "along c": "over 50"}, "electron_density_of_states_mass_mₑ": 7.6, "effective_density_of_conduction_states_at_300_K_per_cm3": 5.2e+20, "conduction_bottom_at": "A", "distance_to_the_next_conduction_band_of_its_spin_eV": 0.26, "hole_mass_mₑ": 25, "hole_masses_by_direction_mₑ": {"in the ab plane": 41, "along c": 14}, "hole_density_of_states_mass_mₑ": 26, "effective_density_of_valence_states_at_300_K_per_cm3": 3.3e+21, "valence_top_at": "M", "distance_to_the_next_valence_band_of_its_spin_eV": 0.0}, "structure": {"cell": {"a": 5.341, "c": 8.11}, "sites": [["Ba", "1a", 0, 0, 0], ["Co", "2d", "1/3", "2/3", 0.3083], ["P", "2d", "1/3", "2/3", 0.7287], ["O", "2d", "1/3", "2/3", 0.5432], ["O", "6g", 0.0381, 0.4302, 0.7979]], "relaxed_in": "r²SCAN+U (U = 2.3 eV on Co)", "starting_structure": "a calculated one from the Materials Project"}, "ground_state": {"method": "r²SCAN+U", "program": "dft", "energy_above_hull_meV_per_atom": 24, "magnetic_order": "antiferromagnetic"}, "notes_on_the_results": {"notes": ["Electrons, whose edge lies at A: 5.99 mₑ in the ab plane and 98 along c, with a harmonic mean of 8.72. Their density-of-states mass, with all bands and valleys, is 7.58 mₑ. At the edge's own wavevector, the next band of its spin lies 0.48 eV higher. Among the states within 0.1 eV of the edge, that vertical distance falls to about 0.26 eV.", "HSE06 puts the conduction bottom at Γ, so the electrons' masses may differ from these.", "The remaining notes are on the crystal's structure and ground state.", "The crystal lies 24 meV per atom above another structure of this formula, a measured one (COD 2007824) in space group R-3."], "on_the_method": {"known_error": "We have no test on magnets or on bands as narrow as its electrons' and holes', whose masses depend strongly on the functional and the U, and whose real carriers often hop as small polarons."}}, "run_times": {"this_property": ["r²SCAN+U single point with band energies, 4 runs (13 atoms, 192 k-points, spin-polarised): from 23 s (bands at 89 k-points) to 67 s (bands at 320 k-points) on 16 vCPUs (AMD EPYC), summing to 2.9 min.", "BoltzTraP2, band interpolation and Boltzmann transport (13 atoms, 12 bands, 101 irreducible k-points): 6 s on 4 vCPUs (AMD EPYC).", "Together these used 46 vCPU-minutes."]}}